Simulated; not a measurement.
{"series": "Pairs of H in oxygen vacancies in amorphous In–Zn oxide (In:Zn = 1:5)", "what_changes": "the site, named by the metals about the O that was taken out", "about": "These values are gathered from the members' own records, and the series may have further members that aren't given here. A pair of members is compared in the methods that have both. The methods disagree on it if two put it in opposite orders, each by more than any stated margin, and it's otherwise too close to tell if one is within that margin. Signs are counted likewise. A percentage is null where the mean size is within the margin. Agreement between methods doesn't show that they're right.", "quantities": [{"quantity": "the level (+2/0) from the conduction edge, in eV", "methods_and_checks": ["Plane-wave PAW DFT, in periodic amorphous cells of about 72 metal atoms that a learned potential quenched and r²SCAN relaxed. r²SCAN found the structures, and the hybrids are single points there. DD-PBE0 has 1/ε∞ of exact exchange, and HISS is a double range-separated hybrid. \"HSE06, relaxed\" is no single point, but has each structure converged again in HSE06. At each charge DFT relaxed starting structures about the site, and for a full shell that stayed there a learned potential proposed more. The lowest form at the site was taken, which needn't be the lowest in the cell. Where hops were searched, it then settled, step by step, into any lower minimum that it reaches with its electrons kept, either over less than 0.2 eV or, if that minimum is no hop away, by a way no higher than its lowest hop. Values are for the settled form unless they say otherwise. At charge 0 only forms with both H on metals were searched, and others may lie lower. At +2, which was searched less widely, the pair is H₂, or one H on metal with a hydroxyl near it. A formation energy has the Fermi level at the conduction edge, counts O from ½O₂ and H from ½H₂ at rest, and has Kumagai and Oba's correction for a charge's images. A level (q/q′) is the Fermi level at which those charges tie. Levels are counted from the same method's conduction edge in the perfect cell, with its atoms at rest, so a negative one is in the gap and a positive one in the band. A site that has no such form, as one that traps nothing, has no value. From each method's conduction edge, 29 levels lay on average 0.57 eV higher in r²SCAN than in the RPA with G₀W₀'s edge, and 0.40 higher in HSE06 (19 and 14% of G₀W₀'s gap). DD-PBE0's and HISS's differed from the RPA's by 2 and 5% of it (root mean squares), though their gaps are 17% wider. In a larger sample r²SCAN's offset from the RPA was about 60% greater in Ga₂O₃ than in In-rich films, and HSE06's 35% (from seven and eight levels), so both probably understate a fall in levels with Ga. Shallow forms may ionise in a larger cell, and are commonest in films with little Ga. We found no measured thermodynamic level or formation energy of this defect in an amorphous film, so those and their trends with composition are unchecked. HSE06's gap of amorphous InGaZnO₄ is 21% under measured ones, and DD-PBE0's and HISS's are 8 to 9% over."], "members": [{"member": "cell 1, site 141 (In3)", "note": "Its defect led to a lower form of the cell.", "r²SCAN": 0.57, "HSE06": 0.41, "DD-PBE0": 0.09, "HISS": 0.07, "HSE06, relaxed": 0.39}, {"member": "cell 2, site 143 (InZn3)", "r²SCAN": 0.6, "HSE06": 0.37, "DD-PBE0": 0.05, "HISS": -0.09, "HSE06, relaxed": 0.35}, {"member": "cell 3, site 128 (In2Zn2)", "r²SCAN": 0.84, "HSE06": 0.68, "DD-PBE0": 0.36, "HISS": 0.3, "HSE06, relaxed": 0.66}, {"member": "cell 4, site 113 (Zn4)", "r²SCAN": 0.81, "HSE06": 0.63, "DD-PBE0": 0.31, "HISS": 0.25, "HSE06, relaxed": 0.6}, {"member": "cell 5, site 147 (In2Zn2)", "r²SCAN": 0.65, "HSE06": 0.46, "DD-PBE0": 0.14, "HISS": 0.04, "HSE06, relaxed": 0.44}, {"member": "cell 6, site 120 (Zn4)", "r²SCAN": 0.89, "HSE06": 0.72, "DD-PBE0": 0.4, "HISS": 0.29, "HSE06, relaxed": 0.71}], "agreement": {"margin": 0.05, "all methods": {"on_each_member's_sign": {"agree": 4, "disagree": 1, "too_close_to_tell": 1}, "on_each_pair's_order": {"agree": 9, "disagree": 0, "too_close_to_tell": 6}}, "HSE06 against r²SCAN": {"on_each_member's_sign": {"agree": 6, "disagree": 0}, "on_each_pair's_order": {"agree": 10, "disagree": 0, "too_close_to_tell": 5}, "mean_difference": -0.182, "mean_absolute_difference_as_percent_of_the_mean_size": 25.0, "mean_absolute_difference_in_changes_between_members_as_percent_of_their_mean_size": 18.1}, "DD-PBE0 against r²SCAN": {"on_each_member's_sign": {"agree": 5, "disagree": 0, "too_close_to_tell": 1}, "on_each_pair's_order": {"agree": 10, "disagree": 0, "too_close_to_tell": 5}, "mean_difference": -0.502, "mean_absolute_difference_as_percent_of_the_mean_size": 69.0, "mean_absolute_difference_in_changes_between_members_as_percent_of_their_mean_size": 18.1}, "HISS against r²SCAN": {"on_each_member's_sign": {"agree": 4, "disagree": 1, "too_close_to_tell": 1}, "on_each_pair's_order": {"agree": 9, "disagree": 0, "too_close_to_tell": 6}, "mean_difference": -0.583, "mean_absolute_difference_as_percent_of_the_mean_size": 80.3, "mean_absolute_difference_in_changes_between_members_as_percent_of_their_mean_size": 48.4}, "HSE06, relaxed against r²SCAN": {"on_each_member's_sign": {"agree": 6, "disagree": 0}, "on_each_pair's_order": {"agree": 10, "disagree": 0, "too_close_to_tell": 5}, "mean_difference": -0.202, "mean_absolute_difference_as_percent_of_the_mean_size": 27.8, "mean_absolute_difference_in_changes_between_members_as_percent_of_their_mean_size": 19.0}}}, {"quantity": "the level (+2/0) from the conduction edge once each charge has made the most downhill of its lowest few hops, if any, in eV", "methods_and_checks": ["Plane-wave PAW DFT, in periodic amorphous cells of about 72 metal atoms that a learned potential quenched and r²SCAN relaxed. r²SCAN found the structures, and the hybrids are single points there. DD-PBE0 has 1/ε∞ of exact exchange, and HISS is a double range-separated hybrid. \"HSE06, relaxed\" is no single point, but has each structure converged again in HSE06. At each charge DFT relaxed starting structures about the site, and for a full shell that stayed there a learned potential proposed more. The lowest form at the site was taken, which needn't be the lowest in the cell. Where hops were searched, it then settled, step by step, into any lower minimum that it reaches with its electrons kept, either over less than 0.2 eV or, if that minimum is no hop away, by a way no higher than its lowest hop. Values are for the settled form unless they say otherwise. At charge 0 only forms with both H on metals were searched, and others may lie lower. At +2, which was searched less widely, the pair is H₂, or one H on metal with a hydroxyl near it. A formation energy has the Fermi level at the conduction edge, counts O from ½O₂ and H from ½H₂ at rest, and has Kumagai and Oba's correction for a charge's images. A level (q/q′) is the Fermi level at which those charges tie. Levels are counted from the same method's conduction edge in the perfect cell, with its atoms at rest, so a negative one is in the gap and a positive one in the band. A site that has no such form, as one that traps nothing, has no value. From each method's conduction edge, 29 levels lay on average 0.57 eV higher in r²SCAN than in the RPA with G₀W₀'s edge, and 0.40 higher in HSE06 (19 and 14% of G₀W₀'s gap). DD-PBE0's and HISS's differed from the RPA's by 2 and 5% of it (root mean squares), though their gaps are 17% wider. In a larger sample r²SCAN's offset from the RPA was about 60% greater in Ga₂O₃ than in In-rich films, and HSE06's 35% (from seven and eight levels), so both probably understate a fall in levels with Ga. Shallow forms may ionise in a larger cell, and are commonest in films with little Ga. We found no measured thermodynamic level or formation energy of this defect in an amorphous film, so those and their trends with composition are unchecked. HSE06's gap of amorphous InGaZnO₄ is 21% under measured ones, and DD-PBE0's and HISS's are 8 to 9% over."], "members": [{"member": "cell 1, site 141 (In3)", "note": "Its defect led to a lower form of the cell.", "r²SCAN": 0.5, "HSE06": 0.33, "DD-PBE0": 0.01, "HISS": 0.05}, {"member": "cell 2, site 143 (InZn3)", "r²SCAN": 0.6, "HSE06": 0.37, "DD-PBE0": 0.05, "HISS": -0.09, "HSE06, relaxed": 0.35}, {"member": "cell 3, site 128 (In2Zn2)", "r²SCAN": 0.84, "HSE06": 0.68, "DD-PBE0": 0.36, "HISS": 0.3, "HSE06, relaxed": 0.66}, {"member": "cell 4, site 113 (Zn4)", "r²SCAN": 0.81, "HSE06": 0.63, "DD-PBE0": 0.31, "HISS": 0.25, "HSE06, relaxed": 0.6}, {"member": "cell 5, site 147 (In2Zn2)", "r²SCAN": 0.65, "HSE06": 0.46, "DD-PBE0": 0.14, "HISS": 0.04, "HSE06, relaxed": 0.44}, {"member": "cell 6, site 120 (Zn4)", "r²SCAN": 0.89, "HSE06": 0.72, "DD-PBE0": 0.4, "HISS": 0.29, "HSE06, relaxed": 0.71}], "agreement": {"margin": 0.05, "all methods": {"on_each_member's_sign": {"agree": 3, "disagree": 1, "too_close_to_tell": 2}, "on_each_pair's_order": {"agree": 9, "disagree": 1, "too_close_to_tell": 5}}, "HSE06 against r²SCAN": {"on_each_member's_sign": {"agree": 6, "disagree": 0}, "on_each_pair's_order": {"agree": 11, "disagree": 0, "too_close_to_tell": 4}, "mean_difference": -0.183, "mean_absolute_difference_as_percent_of_the_mean_size": 25.6, "mean_absolute_difference_in_changes_between_members_as_percent_of_their_mean_size": 14.8}, "DD-PBE0 against r²SCAN": {"on_each_member's_sign": {"agree": 4, "disagree": 0, "too_close_to_tell": 2}, "on_each_pair's_order": {"agree": 11, "disagree": 0, "too_close_to_tell": 4}, "mean_difference": -0.503, "mean_absolute_difference_as_percent_of_the_mean_size": 70.4, "mean_absolute_difference_in_changes_between_members_as_percent_of_their_mean_size": 14.8}, "HISS against r²SCAN": {"on_each_member's_sign": {"agree": 3, "disagree": 1, "too_close_to_tell": 2}, "on_each_pair's_order": {"agree": 9, "disagree": 1, "too_close_to_tell": 5}, "mean_difference": -0.575, "mean_absolute_difference_as_percent_of_the_mean_size": 80.4, "mean_absolute_difference_in_changes_between_members_as_percent_of_their_mean_size": 51.2}, "HSE06, relaxed against r²SCAN": {"on_each_member's_sign": {"agree": 5, "disagree": 0}, "on_each_pair's_order": {"agree": 7, "disagree": 0, "too_close_to_tell": 3}, "mean_difference": -0.206, "mean_absolute_difference_as_percent_of_the_mean_size": 27.2, "mean_absolute_difference_in_changes_between_members_as_percent_of_their_mean_size": 22.1}}}, {"quantity": "the formation energy at charge +2, in eV", "methods_and_checks": ["Plane-wave PAW DFT, in periodic amorphous cells of about 72 metal atoms that a learned potential quenched and r²SCAN relaxed. r²SCAN found the structures, and the hybrids are single points there. DD-PBE0 has 1/ε∞ of exact exchange, and HISS is a double range-separated hybrid. \"HSE06, relaxed\" is no single point, but has each structure converged again in HSE06. At each charge DFT relaxed starting structures about the site, and for a full shell that stayed there a learned potential proposed more. The lowest form at the site was taken, which needn't be the lowest in the cell. Where hops were searched, it then settled, step by step, into any lower minimum that it reaches with its electrons kept, either over less than 0.2 eV or, if that minimum is no hop away, by a way no higher than its lowest hop. Values are for the settled form unless they say otherwise. At charge 0 only forms with both H on metals were searched, and others may lie lower. At +2, which was searched less widely, the pair is H₂, or one H on metal with a hydroxyl near it. A formation energy has the Fermi level at the conduction edge, counts O from ½O₂ and H from ½H₂ at rest, and has Kumagai and Oba's correction for a charge's images. A level (q/q′) is the Fermi level at which those charges tie. Levels are counted from the same method's conduction edge in the perfect cell, with its atoms at rest, so a negative one is in the gap and a positive one in the band. A site that has no such form, as one that traps nothing, has no value. From each method's conduction edge, 29 levels lay on average 0.57 eV higher in r²SCAN than in the RPA with G₀W₀'s edge, and 0.40 higher in HSE06 (19 and 14% of G₀W₀'s gap). DD-PBE0's and HISS's differed from the RPA's by 2 and 5% of it (root mean squares), though their gaps are 17% wider. In a larger sample r²SCAN's offset from the RPA was about 60% greater in Ga₂O₃ than in In-rich films, and HSE06's 35% (from seven and eight levels), so both probably understate a fall in levels with Ga. Shallow forms may ionise in a larger cell, and are commonest in films with little Ga. We found no measured thermodynamic level or formation energy of this defect in an amorphous film, so those and their trends with composition are unchecked. HSE06's gap of amorphous InGaZnO₄ is 21% under measured ones, and DD-PBE0's and HISS's are 8 to 9% over."], "members": [{"member": "cell 1, site 141 (In3)", "note": "Its defect led to a lower form of the cell.", "r²SCAN": 2.02, "HSE06": 2.16, "DD-PBE0": 2.79, "HISS": 2.99, "HSE06, relaxed": 2.22}, {"member": "cell 2, site 143 (InZn3)", "r²SCAN": 2.42, "HSE06": 2.66, "DD-PBE0": 3.3, "HISS": 3.6, "HSE06, relaxed": 2.69}, {"member": "cell 3, site 128 (In2Zn2)", "r²SCAN": 2.41, "HSE06": 2.53, "DD-PBE0": 3.16, "HISS": 3.31, "HSE06, relaxed": 2.56}, {"member": "cell 4, site 113 (Zn4)", "r²SCAN": 1.45, "HSE06": 1.59, "DD-PBE0": 2.22, "HISS": 2.32, "HSE06, relaxed": 1.65}, {"member": "cell 5, site 147 (In2Zn2)", "r²SCAN": 2.27, "HSE06": 2.47, "DD-PBE0": 3.1, "HISS": 3.38, "HSE06, relaxed": 2.51}, {"member": "cell 6, site 120 (Zn4)", "r²SCAN": 1.63, "HSE06": 1.88, "DD-PBE0": 2.51, "HISS": 2.68, "HSE06, relaxed": 1.91}], "agreement": {"margin": 0.05, "all methods": {"on_each_member's_sign": {"agree": 6, "disagree": 0}, "on_each_pair's_order": {"agree": 13, "disagree": 1, "too_close_to_tell": 1}}, "HSE06 against r²SCAN": {"on_each_member's_sign": {"agree": 6, "disagree": 0}, "on_each_pair's_order": {"agree": 14, "disagree": 0, "too_close_to_tell": 1}, "mean_difference": 0.182, "mean_absolute_difference_as_percent_of_the_mean_size": 8.9, "mean_absolute_difference_in_changes_between_members_as_percent_of_their_mean_size": 13.6}, "DD-PBE0 against r²SCAN": {"on_each_member's_sign": {"agree": 6, "disagree": 0}, "on_each_pair's_order": {"agree": 14, "disagree": 0, "too_close_to_tell": 1}, "mean_difference": 0.813, "mean_absolute_difference_as_percent_of_the_mean_size": 40.0, "mean_absolute_difference_in_changes_between_members_as_percent_of_their_mean_size": 14.0}, "HISS against r²SCAN": {"on_each_member's_sign": {"agree": 6, "disagree": 0}, "on_each_pair's_order": {"agree": 13, "disagree": 1, "too_close_to_tell": 1}, "mean_difference": 1.01, "mean_absolute_difference_as_percent_of_the_mean_size": 49.8, "mean_absolute_difference_in_changes_between_members_as_percent_of_their_mean_size": 30.4}, "HSE06, relaxed against r²SCAN": {"on_each_member's_sign": {"agree": 6, "disagree": 0}, "on_each_pair's_order": {"agree": 13, "disagree": 0, "too_close_to_tell": 2}, "mean_difference": 0.223, "mean_absolute_difference_as_percent_of_the_mean_size": 11.0, "mean_absolute_difference_in_changes_between_members_as_percent_of_their_mean_size": 12.1}}}, {"quantity": "the formation energy at charge 0, in eV", "methods_and_checks": ["Plane-wave PAW DFT, in periodic amorphous cells of about 72 metal atoms that a learned potential quenched and r²SCAN relaxed. r²SCAN found the structures, and the hybrids are single points there. DD-PBE0 has 1/ε∞ of exact exchange, and HISS is a double range-separated hybrid. \"HSE06, relaxed\" is no single point, but has each structure converged again in HSE06. At each charge DFT relaxed starting structures about the site, and for a full shell that stayed there a learned potential proposed more. The lowest form at the site was taken, which needn't be the lowest in the cell. Where hops were searched, it then settled, step by step, into any lower minimum that it reaches with its electrons kept, either over less than 0.2 eV or, if that minimum is no hop away, by a way no higher than its lowest hop. Values are for the settled form unless they say otherwise. At charge 0 only forms with both H on metals were searched, and others may lie lower. At +2, which was searched less widely, the pair is H₂, or one H on metal with a hydroxyl near it. A formation energy has the Fermi level at the conduction edge, counts O from ½O₂ and H from ½H₂ at rest, and has Kumagai and Oba's correction for a charge's images. A level (q/q′) is the Fermi level at which those charges tie. Levels are counted from the same method's conduction edge in the perfect cell, with its atoms at rest, so a negative one is in the gap and a positive one in the band. A site that has no such form, as one that traps nothing, has no value. From each method's conduction edge, 29 levels lay on average 0.57 eV higher in r²SCAN than in the RPA with G₀W₀'s edge, and 0.40 higher in HSE06 (19 and 14% of G₀W₀'s gap). DD-PBE0's and HISS's differed from the RPA's by 2 and 5% of it (root mean squares), though their gaps are 17% wider. In a larger sample r²SCAN's offset from the RPA was about 60% greater in Ga₂O₃ than in In-rich films, and HSE06's 35% (from seven and eight levels), so both probably understate a fall in levels with Ga. Shallow forms may ionise in a larger cell, and are commonest in films with little Ga. We found no measured thermodynamic level or formation energy of this defect in an amorphous film, so those and their trends with composition are unchecked. HSE06's gap of amorphous InGaZnO₄ is 21% under measured ones, and DD-PBE0's and HISS's are 8 to 9% over."], "members": [{"member": "cell 1, site 141 (In3)", "note": "Its defect led to a lower form of the cell.", "r²SCAN": 3.15, "HSE06": 2.98, "DD-PBE0": 2.98, "HISS": 3.13, "HSE06, relaxed": 2.99}, {"member": "cell 2, site 143 (InZn3)", "r²SCAN": 3.63, "HSE06": 3.4, "DD-PBE0": 3.4, "HISS": 3.42, "HSE06, relaxed": 3.4}, {"member": "cell 3, site 128 (In2Zn2)", "r²SCAN": 4.09, "HSE06": 3.88, "DD-PBE0": 3.88, "HISS": 3.91, "HSE06, relaxed": 3.87}, {"member": "cell 4, site 113 (Zn4)", "r²SCAN": 3.06, "HSE06": 2.85, "DD-PBE0": 2.84, "HISS": 2.82, "HSE06, relaxed": 2.85}, {"member": "cell 5, site 147 (In2Zn2)", "r²SCAN": 3.57, "HSE06": 3.39, "DD-PBE0": 3.39, "HISS": 3.45, "HSE06, relaxed": 3.38}, {"member": "cell 6, site 120 (Zn4)", "r²SCAN": 3.42, "HSE06": 3.32, "DD-PBE0": 3.31, "HISS": 3.27, "HSE06, relaxed": 3.33}], "agreement": {"margin": 0.05, "all methods": {"on_each_member's_sign": {"agree": 6, "disagree": 0}, "on_each_pair's_order": {"agree": 13, "disagree": 0, "too_close_to_tell": 2}}, "HSE06 against r²SCAN": {"on_each_member's_sign": {"agree": 6, "disagree": 0}, "on_each_pair's_order": {"agree": 14, "disagree": 0, "too_close_to_tell": 1}, "mean_difference": -0.183, "mean_absolute_difference_as_percent_of_the_mean_size": 5.3, "mean_absolute_difference_in_changes_between_members_as_percent_of_their_mean_size": 11.9}, "DD-PBE0 against r²SCAN": {"on_each_member's_sign": {"agree": 6, "disagree": 0}, "on_each_pair's_order": {"agree": 14, "disagree": 0, "too_close_to_tell": 1}, "mean_difference": -0.187, "mean_absolute_difference_as_percent_of_the_mean_size": 5.4, "mean_absolute_difference_in_changes_between_members_as_percent_of_their_mean_size": 11.6}, "HISS against r²SCAN": {"on_each_member's_sign": {"agree": 6, "disagree": 0}, "on_each_pair's_order": {"agree": 14, "disagree": 0, "too_close_to_tell": 1}, "mean_difference": -0.153, "mean_absolute_difference_as_percent_of_the_mean_size": 4.4, "mean_absolute_difference_in_changes_between_members_as_percent_of_their_mean_size": 20.8}, "HSE06, relaxed against r²SCAN": {"on_each_member's_sign": {"agree": 6, "disagree": 0}, "on_each_pair's_order": {"agree": 13, "disagree": 0, "too_close_to_tell": 2}, "mean_difference": -0.183, "mean_absolute_difference_as_percent_of_the_mean_size": 5.3, "mean_absolute_difference_in_changes_between_members_as_percent_of_their_mean_size": 13.4}}}, {"quantity": "the barrier of the lowest hop found at charge 0 (from two H on metals to one H on metal and a hydroxyl), in eV", "methods_and_checks": ["Plane-wave PAW DFT, in periodic amorphous cells of about 72 metal atoms that a learned potential quenched and r²SCAN relaxed. r²SCAN found the structures, and the hybrids are single points there. DD-PBE0 has 1/ε∞ of exact exchange, and HISS is a double range-separated hybrid. \"HSE06, relaxed\" is no single point, but has each structure converged again in HSE06. At each charge DFT relaxed starting structures about the site, and for a full shell that stayed there a learned potential proposed more. The lowest form at the site was taken, which needn't be the lowest in the cell. Where hops were searched, it then settled, step by step, into any lower minimum that it reaches with its electrons kept, either over less than 0.2 eV or, if that minimum is no hop away, by a way no higher than its lowest hop. Values are for the settled form unless they say otherwise. At charge 0 only forms with both H on metals were searched, and others may lie lower. At +2, which was searched less widely, the pair is H₂, or one H on metal with a hydroxyl near it. A hop moves an O or H by over 1.5 Å to another site, or changes what an H is bonded to. It keeps any trapped electrons at every minimum and saddle on its way, and in r²SCAN has a barrier back of at least 0.15 eV. Its barrier is r²SCAN's highest saddle over the start, with no zero-point energy or correction for images. Where it has several, those within 0.1 eV of that one were tested too, and some lower ones, as where its prefactor is large. Its rate adds the waiting time over any of them that lengthens the wait by a quarter or more in some method. An untested one may still be the slowest. A rate is along that one way, and counts no time in any minimum but the start. A hop's end may fall further. A single hop may be undone, so these aren't the activation energies of diffusion. A hop is a site's lowest of its sort in r²SCAN, even where the defect would sooner ionise. A site has no value where none of that sort was converged, and may have none where its search suggests a lower one, so those that have one needn't be typical. Nor has it one in a method in which the hop is shallow, with a filled level at its start or a counted saddle over the conduction edge or within 0.3 eV of it. Against the RPA at the same structures, 36 barriers of defects with H were on average 12% lower in r²SCAN, and 7 to 8% in HSE06 and DD-PBE0, while HISS's scattered by 12%. For 24 of bare vacancies, the root mean square difference was 5% in HSE06 and DD-PBE0, 10% in r²SCAN and 14% in HISS. Converged again in cells eight times as large, in r²SCAN at the lower cutoff, 61 barriers moved by 0.10 eV (root mean square; 12% of their mean), and most where the defect rearranges the film widely. Nine more had saddles whose filled level lay over r²SCAN's conduction edge or within 0.3 eV of it, and at least four of those ionised. Even with their electrons kept at the defect, the nine fell by 25% on average (17% in HSE06 at those structures), and two by over 75%. We found no measured barrier or rate that is known to be this defect's, so these values are unchecked. Models of films' anneals and transistors' drift that were built on like calculations have missed their tests against measurements."], "members": [{"member": "cell 1, site 141 (In3)", "note": "Its defect led to a lower form of the cell.", "r²SCAN": 0.93, "HSE06": 1.01, "DD-PBE0": 1.03, "HISS": 1.18, "HSE06, relaxed": 1.02}, {"member": "cell 2, site 143 (InZn3)", "HSE06": 1.61, "DD-PBE0": 1.63, "HISS": 2.0, "HSE06, relaxed": 1.6}, {"member": "cell 4, site 113 (Zn4)", "HSE06": 1.56, "DD-PBE0": 1.58, "HISS": 1.83, "HSE06, relaxed": 1.55}, {"member": "cell 5, site 147 (In2Zn2)", "HSE06": 0.86, "DD-PBE0": 0.87, "HISS": 1.11, "HSE06, relaxed": 0.86}, {"member": "cell 6, site 120 (Zn4)", "HSE06": 0.93, "DD-PBE0": 0.95, "HISS": 1.22, "HSE06, relaxed": 0.93}], "agreement": {"margin": 0.05, "all methods": {"on_each_member's_sign": {"agree": 5, "disagree": 0}, "on_each_pair's_order": {"agree": 8, "disagree": 0, "too_close_to_tell": 2}}, "DD-PBE0 against HSE06": {"on_each_member's_sign": {"agree": 5, "disagree": 0}, "on_each_pair's_order": {"agree": 9, "disagree": 0, "too_close_to_tell": 1}, "mean_difference": 0.018, "mean_absolute_difference_as_percent_of_the_mean_size": 1.5, "mean_absolute_difference_in_changes_between_members_as_percent_of_their_mean_size": 0.9}, "HISS against HSE06": {"on_each_member's_sign": {"agree": 5, "disagree": 0}, "on_each_pair's_order": {"agree": 8, "disagree": 0, "too_close_to_tell": 2}, "mean_difference": 0.274, "mean_absolute_difference_as_percent_of_the_mean_size": 22.9, "mean_absolute_difference_in_changes_between_members_as_percent_of_their_mean_size": 22.5}, "HSE06, relaxed against HSE06": {"on_each_member's_sign": {"agree": 5, "disagree": 0}, "on_each_pair's_order": {"agree": 9, "disagree": 0, "too_close_to_tell": 1}, "mean_difference": -0.002, "mean_absolute_difference_as_percent_of_the_mean_size": 0.5, "mean_absolute_difference_in_changes_between_members_as_percent_of_their_mean_size": 2.3}}}, {"quantity": "the barrier of the lowest hop found at charge 0 (H moves among the metals), in eV", "methods_and_checks": ["Plane-wave PAW DFT, in periodic amorphous cells of about 72 metal atoms that a learned potential quenched and r²SCAN relaxed. r²SCAN found the structures, and the hybrids are single points there. DD-PBE0 has 1/ε∞ of exact exchange, and HISS is a double range-separated hybrid. \"HSE06, relaxed\" is no single point, but has each structure converged again in HSE06. At each charge DFT relaxed starting structures about the site, and for a full shell that stayed there a learned potential proposed more. The lowest form at the site was taken, which needn't be the lowest in the cell. Where hops were searched, it then settled, step by step, into any lower minimum that it reaches with its electrons kept, either over less than 0.2 eV or, if that minimum is no hop away, by a way no higher than its lowest hop. Values are for the settled form unless they say otherwise. At charge 0 only forms with both H on metals were searched, and others may lie lower. At +2, which was searched less widely, the pair is H₂, or one H on metal with a hydroxyl near it. A hop moves an O or H by over 1.5 Å to another site, or changes what an H is bonded to. It keeps any trapped electrons at every minimum and saddle on its way, and in r²SCAN has a barrier back of at least 0.15 eV. Its barrier is r²SCAN's highest saddle over the start, with no zero-point energy or correction for images. Where it has several, those within 0.1 eV of that one were tested too, and some lower ones, as where its prefactor is large. Its rate adds the waiting time over any of them that lengthens the wait by a quarter or more in some method. An untested one may still be the slowest. A rate is along that one way, and counts no time in any minimum but the start. A hop's end may fall further. A single hop may be undone, so these aren't the activation energies of diffusion. A hop is a site's lowest of its sort in r²SCAN, even where the defect would sooner ionise. A site has no value where none of that sort was converged, and may have none where its search suggests a lower one, so those that have one needn't be typical. Nor has it one in a method in which the hop is shallow, with a filled level at its start or a counted saddle over the conduction edge or within 0.3 eV of it. Against the RPA at the same structures, 36 barriers of defects with H were on average 12% lower in r²SCAN, and 7 to 8% in HSE06 and DD-PBE0, while HISS's scattered by 12%. For 24 of bare vacancies, the root mean square difference was 5% in HSE06 and DD-PBE0, 10% in r²SCAN and 14% in HISS. Converged again in cells eight times as large, in r²SCAN at the lower cutoff, 61 barriers moved by 0.10 eV (root mean square; 12% of their mean), and most where the defect rearranges the film widely. Nine more had saddles whose filled level lay over r²SCAN's conduction edge or within 0.3 eV of it, and at least four of those ionised. Even with their electrons kept at the defect, the nine fell by 25% on average (17% in HSE06 at those structures), and two by over 75%. We found no measured barrier or rate that is known to be this defect's, so these values are unchecked. Models of films' anneals and transistors' drift that were built on like calculations have missed their tests against measurements."], "members": [{"member": "cell 1, site 141 (In3)", "note": "Its defect led to a lower form of the cell.", "r²SCAN": 0.94, "HSE06": 0.97, "DD-PBE0": 0.98, "HISS": 1.06, "HSE06, relaxed": 0.96}, {"member": "cell 2, site 143 (InZn3)", "r²SCAN": 1.01, "HSE06": 1.11, "DD-PBE0": 1.11, "HISS": 1.28, "HSE06, relaxed": 1.11}, {"member": "cell 3, site 128 (In2Zn2)", "note": "In r²SCAN it would probably ionise first.", "r²SCAN": 1.11, "HSE06": 1.22, "DD-PBE0": 1.22, "HISS": 1.44, "HSE06, relaxed": 1.21}, {"member": "cell 4, site 113 (Zn4)", "r²SCAN": 0.57, "HSE06": 0.62, "DD-PBE0": 0.62, "HISS": 0.73, "HSE06, relaxed": 0.62}, {"member": "cell 5, site 147 (In2Zn2)", "r²SCAN": 0.81, "HSE06": 0.83, "DD-PBE0": 0.84, "HISS": 1.0, "HSE06, relaxed": 0.83}, {"member": "cell 6, site 120 (Zn4)", "r²SCAN": 0.86, "HSE06": 0.84, "DD-PBE0": 0.85, "HISS": 1.1, "HSE06, relaxed": 0.82}], "agreement": {"margin": 0.05, "all methods": {"on_each_member's_sign": {"agree": 6, "disagree": 0}, "on_each_pair's_order": {"agree": 13, "disagree": 0, "too_close_to_tell": 2}}, "HSE06 against r²SCAN": {"on_each_member's_sign": {"agree": 6, "disagree": 0}, "on_each_pair's_order": {"agree": 14, "disagree": 0, "too_close_to_tell": 1}, "mean_difference": 0.0483, "mean_absolute_difference_as_percent_of_the_mean_size": 6.2, "mean_absolute_difference_in_changes_between_members_as_percent_of_their_mean_size": 26.9}, "DD-PBE0 against r²SCAN": {"on_each_member's_sign": {"agree": 6, "disagree": 0}, "on_each_pair's_order": {"agree": 14, "disagree": 0, "too_close_to_tell": 1}, "mean_difference": 0.0533, "mean_absolute_difference_as_percent_of_the_mean_size": 6.4, "mean_absolute_difference_in_changes_between_members_as_percent_of_their_mean_size": 24.3}, "HISS against r²SCAN": {"on_each_member's_sign": {"agree": 6, "disagree": 0}, "on_each_pair's_order": {"agree": 13, "disagree": 0, "too_close_to_tell": 2}, "mean_difference": 0.218, "mean_absolute_difference_as_percent_of_the_mean_size": 24.7, "mean_absolute_difference_in_changes_between_members_as_percent_of_their_mean_size": 42.3}, "HSE06, relaxed against r²SCAN": {"on_each_member's_sign": {"agree": 6, "disagree": 0}, "on_each_pair's_order": {"agree": 14, "disagree": 0, "too_close_to_tell": 1}, "mean_difference": 0.0417, "mean_absolute_difference_as_percent_of_the_mean_size": 6.2, "mean_absolute_difference_in_changes_between_members_as_percent_of_their_mean_size": 28.7}}}, {"quantity": "the energy of filling the same site's vacancy from H₂, from charge 0 to 0, for each H and with electrons at the conduction edge, in eV", "methods_and_checks": ["Plane-wave PAW DFT, in periodic amorphous cells of about 72 metal atoms that a learned potential quenched and r²SCAN relaxed. r²SCAN found the structures, and the hybrids are single points there. DD-PBE0 has 1/ε∞ of exact exchange, and HISS is a double range-separated hybrid. \"HSE06, relaxed\" is no single point, but has each structure converged again in HSE06. At each charge DFT relaxed starting structures about the site, and for a full shell that stayed there a learned potential proposed more. The lowest form at the site was taken, which needn't be the lowest in the cell. Where hops were searched, it then settled, step by step, into any lower minimum that it reaches with its electrons kept, either over less than 0.2 eV or, if that minimum is no hop away, by a way no higher than its lowest hop. Values are for the settled form unless they say otherwise. At charge 0 only forms with both H on metals were searched, and others may lie lower. At +2, which was searched less widely, the pair is H₂, or one H on metal with a hydroxyl near it. A formation energy has the Fermi level at the conduction edge, counts O from ½O₂ and H from ½H₂ at rest, and has Kumagai and Oba's correction for a charge's images. A level (q/q′) is the Fermi level at which those charges tie. Levels are counted from the same method's conduction edge in the perfect cell, with its atoms at rest, so a negative one is in the gap and a positive one in the band. A site that has no such form, as one that traps nothing, has no value. From each method's conduction edge, 29 levels lay on average 0.57 eV higher in r²SCAN than in the RPA with G₀W₀'s edge, and 0.40 higher in HSE06 (19 and 14% of G₀W₀'s gap). DD-PBE0's and HISS's differed from the RPA's by 2 and 5% of it (root mean squares), though their gaps are 17% wider. In a larger sample r²SCAN's offset from the RPA was about 60% greater in Ga₂O₃ than in In-rich films, and HSE06's 35% (from seven and eight levels), so both probably understate a fall in levels with Ga. Shallow forms may ionise in a larger cell, and are commonest in films with little Ga. We found no measured thermodynamic level or formation energy of this defect in an amorphous film, so those and their trends with composition are unchecked. HSE06's gap of amorphous InGaZnO₄ is 21% under measured ones, and DD-PBE0's and HISS's are 8 to 9% over."], "members": [{"member": "cell 2, site 143 (InZn3)", "r²SCAN": -0.07, "HSE06": -0.07, "DD-PBE0": -0.09, "HISS": -0.28, "HSE06, relaxed": -0.07}, {"member": "cell 3, site 128 (In2Zn2)", "note": "The bare vacancy is shallow in r²SCAN.", "r²SCAN": 0.09, "HSE06": 0.13, "DD-PBE0": 0.12, "HISS": -0.05, "HSE06, relaxed": 0.13}, {"member": "cell 4, site 113 (Zn4)", "note": "The bare vacancy is shallow in r²SCAN.", "r²SCAN": -0.15, "HSE06": -0.17, "DD-PBE0": -0.19, "HISS": -0.41, "HSE06, relaxed": -0.17}, {"member": "cell 5, site 147 (In2Zn2)", "r²SCAN": 0.09, "HSE06": 0.15, "DD-PBE0": 0.14, "HISS": 0.03, "HSE06, relaxed": 0.15}, {"member": "cell 6, site 120 (Zn4)", "note": "The bare vacancy is shallow in r²SCAN.", "r²SCAN": -0.06, "HSE06": -0.03, "DD-PBE0": -0.04, "HISS": -0.27, "HSE06, relaxed": -0.01}], "agreement": {"margin": 0.05, "all methods": {"on_each_member's_sign": {"agree": 2, "disagree": 0, "too_close_to_tell": 3}, "on_each_pair's_order": {"agree": 8, "disagree": 0, "too_close_to_tell": 2}}, "HSE06 against r²SCAN": {"on_each_member's_sign": {"agree": 4, "disagree": 0, "too_close_to_tell": 1}, "on_each_pair's_order": {"agree": 8, "disagree": 0, "too_close_to_tell": 2}, "mean_difference": 0.022, "mean_absolute_difference_as_percent_of_the_mean_size": 32.6, "mean_absolute_difference_in_changes_between_members_as_percent_of_their_mean_size": 31.3}, "DD-PBE0 against r²SCAN": {"on_each_member's_sign": {"agree": 4, "disagree": 0, "too_close_to_tell": 1}, "on_each_pair's_order": {"agree": 8, "disagree": 0, "too_close_to_tell": 2}, "mean_difference": 0.008, "mean_absolute_difference_as_percent_of_the_mean_size": 34.8, "mean_absolute_difference_in_changes_between_members_as_percent_of_their_mean_size": 35.9}, "HISS against r²SCAN": {"on_each_member's_sign": {"agree": 3, "disagree": 0, "too_close_to_tell": 2}, "on_each_pair's_order": {"agree": 8, "disagree": 0, "too_close_to_tell": 2}, "mean_difference": -0.176, "mean_absolute_difference_as_percent_of_the_mean_size": 191.3, "mean_absolute_difference_in_changes_between_members_as_percent_of_their_mean_size": 73.4}, "HSE06, relaxed against r²SCAN": {"on_each_member's_sign": {"agree": 4, "disagree": 0, "too_close_to_tell": 1}, "on_each_pair's_order": {"agree": 8, "disagree": 0, "too_close_to_tell": 2}, "mean_difference": 0.026, "mean_absolute_difference_as_percent_of_the_mean_size": 37.0, "mean_absolute_difference_in_changes_between_members_as_percent_of_their_mean_size": 32.8}}}, {"quantity": "the energy of filling the same site's vacancy from H₂, from charge +2 to 0, for each H and with electrons at the conduction edge, in eV", "methods_and_checks": ["Plane-wave PAW DFT, in periodic amorphous cells of about 72 metal atoms that a learned potential quenched and r²SCAN relaxed. r²SCAN found the structures, and the hybrids are single points there. DD-PBE0 has 1/ε∞ of exact exchange, and HISS is a double range-separated hybrid. \"HSE06, relaxed\" is no single point, but has each structure converged again in HSE06. At each charge DFT relaxed starting structures about the site, and for a full shell that stayed there a learned potential proposed more. The lowest form at the site was taken, which needn't be the lowest in the cell. Where hops were searched, it then settled, step by step, into any lower minimum that it reaches with its electrons kept, either over less than 0.2 eV or, if that minimum is no hop away, by a way no higher than its lowest hop. Values are for the settled form unless they say otherwise. At charge 0 only forms with both H on metals were searched, and others may lie lower. At +2, which was searched less widely, the pair is H₂, or one H on metal with a hydroxyl near it. A formation energy has the Fermi level at the conduction edge, counts O from ½O₂ and H from ½H₂ at rest, and has Kumagai and Oba's correction for a charge's images. A level (q/q′) is the Fermi level at which those charges tie. Levels are counted from the same method's conduction edge in the perfect cell, with its atoms at rest, so a negative one is in the gap and a positive one in the band. A site that has no such form, as one that traps nothing, has no value. From each method's conduction edge, 29 levels lay on average 0.57 eV higher in r²SCAN than in the RPA with G₀W₀'s edge, and 0.40 higher in HSE06 (19 and 14% of G₀W₀'s gap). DD-PBE0's and HISS's differed from the RPA's by 2 and 5% of it (root mean squares), though their gaps are 17% wider. In a larger sample r²SCAN's offset from the RPA was about 60% greater in Ga₂O₃ than in In-rich films, and HSE06's 35% (from seven and eight levels), so both probably understate a fall in levels with Ga. Shallow forms may ionise in a larger cell, and are commonest in films with little Ga. We found no measured thermodynamic level or formation energy of this defect in an amorphous film, so those and their trends with composition are unchecked. HSE06's gap of amorphous InGaZnO₄ is 21% under measured ones, and DD-PBE0's and HISS's are 8 to 9% over."], "members": [{"member": "cell 2, site 143 (InZn3)", "r²SCAN": 0.07, "HSE06": -0.17, "DD-PBE0": -0.5, "HISS": -0.64, "HSE06, relaxed": -0.18}, {"member": "cell 3, site 128 (In2Zn2)", "r²SCAN": 0.29, "HSE06": 0.08, "DD-PBE0": -0.25, "HISS": -0.41, "HSE06, relaxed": 0.07}, {"member": "cell 4, site 113 (Zn4)", "r²SCAN": 0.4, "HSE06": 0.21, "DD-PBE0": -0.11, "HISS": -0.22, "HSE06, relaxed": 0.17}, {"member": "cell 5, site 147 (In2Zn2)", "r²SCAN": 0.52, "HSE06": 0.35, "DD-PBE0": 0.02, "HISS": -0.14, "HSE06, relaxed": 0.33}, {"member": "cell 6, site 120 (Zn4)", "r²SCAN": 0.4, "HSE06": 0.27, "DD-PBE0": -0.06, "HISS": -0.25, "HSE06, relaxed": 0.27}], "agreement": {"margin": 0.05, "all methods": {"on_each_member's_sign": {"agree": 0, "disagree": 5}, "on_each_pair's_order": {"agree": 9, "disagree": 0, "too_close_to_tell": 1}}, "HSE06 against r²SCAN": {"on_each_member's_sign": {"agree": 4, "disagree": 1}, "on_each_pair's_order": {"agree": 9, "disagree": 0, "too_close_to_tell": 1}, "mean_difference": -0.188, "mean_absolute_difference_as_percent_of_the_mean_size": 56.0, "mean_absolute_difference_in_changes_between_members_as_percent_of_their_mean_size": 25.7}, "DD-PBE0 against r²SCAN": {"on_each_member's_sign": {"agree": 0, "disagree": 4, "too_close_to_tell": 1}, "on_each_pair's_order": {"agree": 9, "disagree": 0, "too_close_to_tell": 1}, "mean_difference": -0.516, "mean_absolute_difference_as_percent_of_the_mean_size": 153.6, "mean_absolute_difference_in_changes_between_members_as_percent_of_their_mean_size": 25.7}, "HISS against r²SCAN": {"on_each_member's_sign": {"agree": 0, "disagree": 5}, "on_each_pair's_order": {"agree": 9, "disagree": 0, "too_close_to_tell": 1}, "mean_difference": -0.668, "mean_absolute_difference_as_percent_of_the_mean_size": 198.8, "mean_absolute_difference_in_changes_between_members_as_percent_of_their_mean_size": 22.8}, "HSE06, relaxed against r²SCAN": {"on_each_member's_sign": {"agree": 4, "disagree": 1}, "on_each_pair's_order": {"agree": 9, "disagree": 0, "too_close_to_tell": 1}, "mean_difference": -0.204, "mean_absolute_difference_as_percent_of_the_mean_size": 60.7, "mean_absolute_difference_in_changes_between_members_as_percent_of_their_mean_size": 27.7}}}, {"quantity": "the barrier of the lowest hop found at charge 0 (from two H on metals to H₂), in eV", "methods_and_checks": ["Plane-wave PAW DFT, in periodic amorphous cells of about 72 metal atoms that a learned potential quenched and r²SCAN relaxed. r²SCAN found the structures, and the hybrids are single points there. DD-PBE0 has 1/ε∞ of exact exchange, and HISS is a double range-separated hybrid. \"HSE06, relaxed\" is no single point, but has each structure converged again in HSE06. At each charge DFT relaxed starting structures about the site, and for a full shell that stayed there a learned potential proposed more. The lowest form at the site was taken, which needn't be the lowest in the cell. Where hops were searched, it then settled, step by step, into any lower minimum that it reaches with its electrons kept, either over less than 0.2 eV or, if that minimum is no hop away, by a way no higher than its lowest hop. Values are for the settled form unless they say otherwise. At charge 0 only forms with both H on metals were searched, and others may lie lower. At +2, which was searched less widely, the pair is H₂, or one H on metal with a hydroxyl near it. A hop moves an O or H by over 1.5 Å to another site, or changes what an H is bonded to. It keeps any trapped electrons at every minimum and saddle on its way, and in r²SCAN has a barrier back of at least 0.15 eV. Its barrier is r²SCAN's highest saddle over the start, with no zero-point energy or correction for images. Where it has several, those within 0.1 eV of that one were tested too, and some lower ones, as where its prefactor is large. Its rate adds the waiting time over any of them that lengthens the wait by a quarter or more in some method. An untested one may still be the slowest. A rate is along that one way, and counts no time in any minimum but the start. A hop's end may fall further. A single hop may be undone, so these aren't the activation energies of diffusion. A hop is a site's lowest of its sort in r²SCAN, even where the defect would sooner ionise. A site has no value where none of that sort was converged, and may have none where its search suggests a lower one, so those that have one needn't be typical. Nor has it one in a method in which the hop is shallow, with a filled level at its start or a counted saddle over the conduction edge or within 0.3 eV of it. Against the RPA at the same structures, 36 barriers of defects with H were on average 12% lower in r²SCAN, and 7 to 8% in HSE06 and DD-PBE0, while HISS's scattered by 12%. For 24 of bare vacancies, the root mean square difference was 5% in HSE06 and DD-PBE0, 10% in r²SCAN and 14% in HISS. Converged again in cells eight times as large, in r²SCAN at the lower cutoff, 61 barriers moved by 0.10 eV (root mean square; 12% of their mean), and most where the defect rearranges the film widely. Nine more had saddles whose filled level lay over r²SCAN's conduction edge or within 0.3 eV of it, and at least four of those ionised. Even with their electrons kept at the defect, the nine fell by 25% on average (17% in HSE06 at those structures), and two by over 75%. We found no measured barrier or rate that is known to be this defect's, so these values are unchecked. Models of films' anneals and transistors' drift that were built on like calculations have missed their tests against measurements."], "members": [{"member": "cell 2, site 143 (InZn3)", "HSE06": 1.23, "DD-PBE0": 1.25, "HISS": 1.55, "HSE06, relaxed": 1.23}, {"member": "cell 3, site 128 (In2Zn2)", "note": "In r²SCAN it would probably ionise first.", "HSE06": 1.12, "DD-PBE0": 1.15, "HISS": 1.43, "HSE06, relaxed": 1.13}, {"member": "cell 4, site 113 (Zn4)", "HSE06": 1.78, "DD-PBE0": 1.8, "HISS": 2.17, "HSE06, relaxed": 1.76}, {"member": "cell 5, site 147 (In2Zn2)", "HSE06": 1.51, "DD-PBE0": 1.54, "HISS": 1.73, "HSE06, relaxed": 1.52}, {"member": "cell 6, site 120 (Zn4)", "HSE06": 1.51, "DD-PBE0": 1.53, "HISS": 1.74, "HSE06, relaxed": 1.5}], "agreement": {"margin": 0.05, "all methods": {"on_each_member's_sign": {"agree": 5, "disagree": 0}, "on_each_pair's_order": {"agree": 9, "disagree": 0, "too_close_to_tell": 1}}, "DD-PBE0 against HSE06": {"on_each_member's_sign": {"agree": 5, "disagree": 0}, "on_each_pair's_order": {"agree": 9, "disagree": 0, "too_close_to_tell": 1}, "mean_difference": 0.024, "mean_absolute_difference_as_percent_of_the_mean_size": 1.7, "mean_absolute_difference_in_changes_between_members_as_percent_of_their_mean_size": 1.9}, "HISS against HSE06": {"on_each_member's_sign": {"agree": 5, "disagree": 0}, "on_each_pair's_order": {"agree": 9, "disagree": 0, "too_close_to_tell": 1}, "mean_difference": 0.294, "mean_absolute_difference_as_percent_of_the_mean_size": 20.6, "mean_absolute_difference_in_changes_between_members_as_percent_of_their_mean_size": 26.9}, "HSE06, relaxed against HSE06": {"on_each_member's_sign": {"agree": 5, "disagree": 0}, "on_each_pair's_order": {"agree": 9, "disagree": 0, "too_close_to_tell": 1}, "mean_difference": -0.002, "mean_absolute_difference_as_percent_of_the_mean_size": 0.7, "mean_absolute_difference_in_changes_between_members_as_percent_of_their_mean_size": 5.0}}}]}